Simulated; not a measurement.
{"formula": "Cu6Ga", "space_group": "R-3", "property": "electric field gradients and quadrupole couplings", "method": {"name": "r²SCAN", "program": "dft", "known_error": "In our tests on 74 crystals, 83 quadrupole couplings of various elements lay typically 10% from the measured ones, and within 25% four times in five, though small ones can be far off."}, "notes": ["The gradients are for atoms at rest. Vzz is the tensor's principal value of largest size. A coupling is the size of eQVzz/h, for the isotope's tabulated quadrupole moment Q (Stone, IAEA, INDC(NDS)-0833, 2021)."], "caution": "Some of these results are doubtful; see the notes after them.", "structure": {"cell": {"a": 10.717, "c": 2.518}, "sites": [["Cu", "18f", 0.0487, 0.2405, 0.6612], ["Ga", "3a", 0, 0, 0]], "relaxed_in": "r²SCAN", "starting_structure": "a calculated one from the Alexandria database"}, "values": {"sites": {"Cu": {"Vzz_1e21_V_per_m2": 1.38, "asymmetry": 0.55, "Vzz_axis": "at right angles to c", "isotope": "63Cu", "quadrupole_coupling_size_MHz": 7.32, "highest_NQR_line_MHz": 3.84}, "Ga": {"Vzz_1e21_V_per_m2": 2.25, "asymmetry": 0.0, "isotope": "69Ga", "quadrupole_coupling_size_MHz": 9.32, "highest_NQR_line_MHz": 4.66}}}, "ground_state": {"method": "r²SCAN", "program": "dft", "energy_above_hull_meV_per_atom": 64, "magnetic_order": "none"}, "notes_on_the_results": {"notes": ["By Löwdin's projections, Cu's d orbitals hold 9.78 electrons, and dxy + dx²−y² − (dxz + dyz)/2 − dz² is +0.02, with z along the axis of Vzz. These counts move charge from anions to cations, so they compare only between sites with like neighbours, and to about 0.03 electron. A positive imbalance makes Vzz more positive, but uneven p orbitals, which aren't counted, often outweigh it.", "At Ga, a coarser mesh of k-points may change the gradient by up to a quarter, or by 0.04 × 10²¹ V/m² where it is small."]}, "run_times": {"this_property": ["r²SCAN single point with electric field gradients, 2 runs (7 atoms): 12 s (2,160 k-points) and 29 s (5,120 k-points) on 16 vCPUs (AMD EPYC).", "r²SCAN single point (7 atoms, 1,280 k-points): 61 s on 4 vCPUs (Intel Xeon).", "Together these used 15 vCPU-minutes."]}}